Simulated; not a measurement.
{"formula": "InF3", "space_group": "Cmcm", "property": "electric field gradients and quadrupole couplings", "method": {"name": "r²SCAN", "program": "dft", "known_error": "In our tests on 74 crystals, 83 quadrupole couplings of various elements lay typically 10% from the measured ones, and within 25% four times in five, though small ones can be far off."}, "notes": ["The gradients are for atoms at rest. Vzz is the tensor's principal value of largest size. A coupling is the size of eQVzz/h, for the isotope's tabulated quadrupole moment Q (Stone, IAEA, INDC(NDS)-0833, 2021). A site's number counts its element's sites in the structure's order.", "Spin–orbit coupling is left out, which can move the gradients at and beside In. In our tests it moved some heavy elements' by next to nothing, and Bi's in Bi₂Se₃ by over half.", "The remaining notes are on the crystal's structure and ground state.", "The gap of a halide in r²SCAN is typically 25 to 35% too narrow, by our tests."], "caution": "Some of these results are doubtful; see the notes after them.", "structure": {"cell": {"a": 7.946, "b": 13.572, "c": 7.974}, "sites": [["In", "4a", 0, 0, 0], ["In", "8d", 0.25, 0.25, 0], ["F", "4c", 0, 0.0436, 0.25], ["F", "8f", 0, 0.2808, 0.0536], ["F", "8g", 0.208, 0.7157, 0.25], ["F", "16h", 0.1831, 0.105, 0.5492]], "relaxed_in": "r²SCAN", "starting_structure": "a guess, made by putting other elements into another crystal's structure, and relaxing or resizing it with learned potentials"}, "values": {"sites": {"In1": {"Vzz_1e21_V_per_m2": -1.66, "asymmetry": 0.01, "Vzz_axis": "along b", "isotope": "115In", "quadrupole_coupling_size_MHz": 31.0, "highest_NQR_line_MHz": 5.16}, "In2": {"Vzz_1e21_V_per_m2": 1.61, "asymmetry": 0.89, "Vzz_axis": "at 46° to its shortest bond (to F)", "isotope": "115In", "quadrupole_coupling_size_MHz": 30.0, "highest_NQR_line_MHz": 4.67}, "F1": {"Vzz_1e21_V_per_m2": 12.3, "asymmetry": 0.23}, "F2": {"Vzz_1e21_V_per_m2": 12.6, "asymmetry": 0.17}, "F3": {"Vzz_1e21_V_per_m2": 12.7, "asymmetry": 0.16}, "F4": {"Vzz_1e21_V_per_m2": 12.3, "asymmetry": 0.21}}}, "ground_state": {"method": "r²SCAN", "program": "dft", "energy_above_hull_meV_per_atom": 12, "magnetic_order": "none"}, "notes_on_the_results": {"notes": ["By Löwdin's projections, In1's p orbital along the axis of Vzz holds 0.31 electrons, and the two across it 0.30 each on average; In2's p orbital along the axis of Vzz holds 0.29 electrons, and the two across it 0.31 each on average. These counts move charge from anions to cations, so they compare only between sites with like neighbours, and to about 0.03 electron. In our tests an imbalance of under 0.2 electron followed the gradient poorly.", "Where the asymmetry is near 1, Vzz's sign and axis say little.", "The remaining notes are on the crystal's structure and ground state.", "The crystal lies 12 meV per atom above another structure of this formula, a measured one (COD 1535574) in space group R-3c."]}, "run_times": {"this_property": ["r²SCAN single point with electric field gradients (24 atoms, 96 k-points): 8 s on 16 vCPUs (Intel Xeon).", "r²SCAN single point (24 atoms, 96 k-points): 12 s on 16 vCPUs (Intel Xeon).", "Together these used 5.3 vCPU-minutes."]}}